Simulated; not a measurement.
{"formula": "YCrO3", "space_group": "Pnma", "property": "band gap", "method": {"name": "HSE06, without phonons or spin–orbit coupling", "program": "dft", "known_error": "In our tests on 44 magnetic insulators of 3d metals, HSE06 missed the measured gap, mostly an edge of absorption, by 0.7 eV on average, and was usually too wide."}, "notes": ["Excitations within a partly filled d shell can absorb light far below this gap.", "Coordinates of k are in the reciprocal axes of the conventional cell.", "The remaining notes are on the crystal's structure and ground state.", "r²SCAN+U can choose the wrong magnetic order, or give one to a crystal that really has none."], "values": {"band_gap_eV": 4.43, "gap_type": "indirect", "valence_top_at": "zone-boundary point k = (0.5, 0, 0.5)", "conduction_bottom_at": "Γ", "least_direct_gap_eV": 4.5, "least_direct_gap_at": "zone-boundary point k = (0.5, 0, 0.5)", "sizes_of_the_largest_moments_within_atomic_spheres_μB": {"Cr": 2.41}}, "measured": ["Measured: ordered moment 2.45 μB (orthorhombic perovskite, for Cr, 12 K, neutron powder diffraction).", "Measured: ordered moment 2.96 μB (for Cr, 4.2 K)."], "structure": {"cell": {"a": 5.532, "b": 7.548, "c": 5.246}, "sites": [["Y", "4c", 0.0671, 0.25, 0.4821], ["Cr", "4a", 0, 0, 0], ["O", "4c", 0.4638, 0.25, 0.6065], ["O", "8d", 0.1985, 0.5544, 0.6937]], "relaxed_in": "r²SCAN+U (U = 1 eV on Cr)", "starting_structure": "a calculated one from the Materials Project"}, "ground_state": {"method": "r²SCAN+U", "program": "dft", "energy_above_hull_meV_per_atom": 0, "band_gap_eV": 2.99, "magnetic_order": "antiferromagnetic"}, "run_times": {"this_property": ["HSE06 single point with band energies (20 atoms, 32 k-points, bands at 2 k-points, spin-polarised): 86 s on 16 vCPUs (AMD EPYC)."]}}